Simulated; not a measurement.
{"formula": "InV2O5", "space_group": "Cmcm", "property": "magnetic ground state among collinear orders", "method": {"name": "r²SCAN", "program": "dft", "known_error": "On oxides and halides that come out as metals without a U in our tests, it told rightly whether a magnet has a net moment or is an antiferromagnet in 25 of 44, and gave moments to 32 of 38 that have no magnetic order. Its competing phases and elements may have used any of our builds. Put on one zero, their energies agreed within 0.13 meV per atom in nine of ten, but about one magnetic run in fifty ended in another state."}, "notes": ["The moments are spins alone, and a site's is that within a sphere whose radius is about 0.4 of its atom's shortest bond.", "A label such as O3 counts that element's sites, in the structure's order.", "The polarisation is averaged over about 0.1 eV.", "Without a U, r²SCAN can turn an insulating oxide or halide with moments into a metal.", "r²SCAN can give a metal moments that are too large, or that the real one lacks, and can choose the wrong order."], "caution": "Some of these results are doubtful; see the notes after them.", "structure": {"cell": {"a": 3.652, "b": 9.983, "c": 10.599}, "sites": [["In", "4c", 0, 0.188, 0.25], ["V", "8f", 0, 0.1319, 0.5579], ["O", "4c", 0, 0.7875, 0.25], ["O", "8f", 0, 0.0453, 0.107], ["O", "8f", 0, 0.3167, 0.0582]], "relaxed_in": "r²SCAN", "starting_structure": "a calculated one from the Alexandria database"}, "values": {"magnetic_order": "ferromagnetic", "kind_of_order_is_decided_in_this_method": false, "net_moment_μB_per_formula_unit": 3.0, "magnetisation_T": 0.36, "site_moments_μB": {"V": 1.14, "O3": -0.06}, "spin_polarisation_at_fermi_level_percent": 100, "whole_band_gap_of_the_insulating_spin_eV": 4.28, "list_of_orders": [{"order": "parallel spins", "energy_meV_per_magnetic_atom": 0}, {"order": "spins opposed in none of the V–V pairs at 2.91 Å, none at 3.22 Å, none at 3.65 Å and all at 4.07 Å", "energy_meV_per_magnetic_atom": 2.8}, {"order": "spins opposed in none of the V–V pairs at 2.91 Å, all at 3.22 Å, none at 3.65 Å and none at 4.07 Å", "energy_meV_per_magnetic_atom": 7.2}, {"order": "spins opposed in none of the V–V pairs at 2.91 Å, all at 3.22 Å, none at 3.65 Å and all at 4.07 Å", "energy_meV_per_magnetic_atom": 10.0}, {"order": "spins opposed in none of the V–V pairs at 2.91 Å, half at 3.22 Å, all at 3.65 Å and none at 4.07 Å", "energy_meV_per_magnetic_atom": 40}]}, "ground_state": {"method": "r²SCAN", "program": "dft", "energy_above_hull_meV_per_atom": 59}, "notes_on_the_results": {"notes": ["By their coarse meshes of k-points, the list's energies can be several meV off.", "The magnetic order is undecided, since the lowest states are too close to rank with confidence. The values are for one of them. The pairs that O bridges at over 140° are V–O–V at 3.65 Å (149°).", "This is the lowest state found from 16 collinear starts. The list's distances and energies, per V, are from rougher runs with fewer k-points, on the structure relaxed from parallel spins. The list leaves out further states, from +12.5 up.", "It is a half-metal, with its gap in the minority spin."]}}